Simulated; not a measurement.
{"formula": "Gd2Cl3", "space_group": "C2/m", "property": "orbital make-up of the electronic states", "method": {"name": "r²SCAN+rVV10, with Löwdin's projections of the states", "program": "our DFT code", "known_error": "In our tests on 61 crystals, our DFT code and VASP agreed within 0.05 eV on a centre and 1 point on a share nine times in ten, but another choice of orbitals often changes a share by 10 to 60% of itself, and typically moves a centre by 0.1 eV, or by 0.3 for an early metal's d and 0.7 for a metal's p."}, "notes": ["Our DFT code projects the states on free atoms' orbitals, made orthogonal by Löwdin's method, and our own script averages over energy, so counts and shares are approximate.", "A shell's centre is the mean energy of the middle 80% of its filled states, over all its element's atoms, and its marks are the means around their 10% and 90% points. Its count includes its share of the bonds, so a formally empty shell has one too.", "r²SCAN puts Gd's filled 4f states about 3 eV too high, and its empty ones too low.", "Energies are from the valence-band top, and states are counted down to −12 eV, or −17 for Gd 5d and Cl 3p. A shell may have gaps between its marks, so its centre is a mean and needn't be a level. Weight in a distant band can pull a mark far out, and the centre too.", "The shares of the highest filled and the lowest empty state are means over any states that are degenerate with them. Those within 0.3 eV can differ, since a flatter band nearby can outweigh that state.", "The rest of the states lies in shells that aren't named, such as most elements' outer s, or in no orbital, as between the atoms. Most metals' empty p shells aren't projected on, so their neighbours' counts and shares take in part of that weight.", "The d shell of Gd is wide enough to take in part of the neighbours' states, so its weight in the filled states can be too high.", "These states are calculated without spin–orbit coupling, which would split Gd 4f.", "The remaining notes are on the crystal's structure and ground state.", "r²SCAN+rVV10 can choose the wrong magnetic order, or give one to a crystal that really has none."], "caution": "The crystal's structure or ground state is in some doubt; see the notes after the results.", "structure": {"cell": {"a": 15.287, "b": 3.882, "c": 10.135, "beta": 117.94}, "sites": [["Gd", "4i", 0.0939, 0, 0.4517], ["Gd", "4i", 0.3624, 0, 0.2073], ["Cl", "4i", 0.1578, 0, 0.0086], ["Cl", "4i", 0.266, 0, 0.3787], ["Cl", "4i", 0.4519, 0, 0.7671]], "relaxed_in": "r²SCAN+rVV10", "starting_structure": "a measured one from the Crystallography Open Database"}, "values": {"filled_shells": {"Gd 5d": {"electrons_per_atom": 1.8, "centre_eV": -2.48, "lower_mark_eV": -6.5, "upper_mark_eV": -0.1}, "Gd 4f": {"electrons_per_atom": 7.0, "centre_eV": -5.93, "lower_mark_eV": -6.1, "upper_mark_eV": -5.6}, "Cl 3p": {"electrons_per_atom": 5.4, "centre_eV": -5.59, "lower_mark_eV": -6.8, "upper_mark_eV": -4.6}}, "shares_within_0.3_eV_of_the_valence_band_top_percent": {"Gd 5d": 76, "Cl 3p": 6, "Gd 4f": 4, "the rest": 14}, "shares_within_0.3_eV_of_the_conduction_band_bottom_percent": {"Gd 5d": 48, "Gd 4f": 44, "Cl 3p": 4, "the rest": 5}, "shares_of_the_highest_filled_state_percent": {"Gd 5d": 70, "Cl 3p": 8, "Gd 4f": 5, "the rest": 18}, "shares_of_the_lowest_empty_state_percent": {"Gd 5d": 76, "Gd 4f": 11, "Cl 3p": 6, "the rest": 6}}, "ground_state": {"method": "r²SCAN+rVV10", "program": "our DFT code", "energy_above_hull_meV_per_atom": 0, "magnetic_order": "antiferromagnetic"}, "notes_on_the_results": {"notes": ["The remaining notes are on the crystal's structure and ground state.", "At its size, the gap in r²SCAN+rVV10 is typically 20 to 40% too narrow, by our tests, and can be under half the real one."]}, "run_times": {"this_property": ["Our DFT code, r²SCAN+rVV10 single point with density of states (10 atoms, 8×8×8 k-mesh, 15×15×15 k-mesh for the density of states, spin-polarised): 7.6 min on 16 vCPUs (AMD EPYC)."]}}